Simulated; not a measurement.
{"defect": "a vacancy of O", "place": "2.1 Å from the electrode's outer plane at interface 1", "stack": "monoclinic HfO₂(010) between Pt(111) electrodes", "series": ["A vacancy of O (3-fold in the interior), in a stack of monoclinic HfO₂(010) between Pt(111) electrodes, by its depth", "A vacancy of O at the interface, for monoclinic HfO₂ between electrodes, by the electrode", "A vacancy of O (4-fold in the interior), in a stack of monoclinic HfO₂(010) between Pt(111) electrodes, by its depth"], "model": "The clean cell has 248 atoms and an area of 107 Å², with sides of 11.0 and 10.2 Å. It repeats the electrode and the oxide with no vacuum, so it's a shorted capacitor with two interfaces, whose outer planes of metal are 21.2 Å apart. The electrode is 5 atomic planes of fcc Pt(111). It's strained by +2.0% and −2.7% in the plane, to fit the oxide, which has r²SCAN's lattice. The oxide has its exact formula, with no further oxygen for the electrode. From interface 1 to 2, its planes of 8 cations have 8, 16, 16, 16, 16, 16, 16 and 8 O atoms before, between and after them. The learned potential PET-MAD annealed its faces from 2200 K, with springs that kept the electrode whole and the layers from mixing. r²SCAN took the lowest of 3 such stacks, tried 28 local disturbances on it (none of the last round lowered it by over 0.06 eV), and relaxed its atoms and period. It is one model, and a real interface has many structures.", "method": "Plane-wave PAW DFT, with waves that fade out about a cutoff of 510 eV and end at 561, a shifted 2×2×1 k-mesh and 0.2 eV of Gaussian smearing, extrapolated to none. The meta-GGA r²SCAN relaxed all the atoms. The screened hybrid HSE06, the meta-GGA LAK and the GGA PBEsol are single points on its structures. Each functional's last run had a search for lower electronic states, and a free spin unless a note says otherwise. A hybrid gives the oxide the widest gap of these, and is the least suited to the metal. The learned potential PET-MAD relaxed 10 starts at this site. r²SCAN relaxed 3 of the resulting forms. Before r²SCAN's lowest form was chosen, another learned potential relaxed 64 distortions of the best so far, which gave no new form to try. The lattice is the clean stack's. Every formation energy includes r²SCAN's step to a 4×4×1 mesh, which is −0.00 eV. The oxide's band edges are its bulk's in the same functional, lined up by the potential at its inner atoms. The cell is neutral, so any charge on the defect comes from the electrodes, whose Fermi level sets it. Every value is for this cell's 9.4 × 10¹³ defects per cm², with no correction to a lone defect. Inside the oxide that density favours smaller charges, lowers a positive defect's levels and raises a negative one's. No value has vibrations or temperature.", "known_errors": "Against 10 measured barriers for electrons, in stacks with stoichiometric interfaces, HSE06 was 1.34 eV off on average (42% of their size), mostly too low. That failed our check, as it did no better between like cases than predicting no change. Against 8 measured barriers for electrons, in stacks with oxidised interfaces, HSE06 was 0.80 eV off on average (25% of their size), mostly too low. That failed our check, as it did no better between like cases than predicting no change. A defect's shift of the barrier had the measured sign in 9 of 9 cases in HSE06, as a median over sites, though 7 of those medians were under 0.1 eV. No formation energy or size of a shift was checked. Where this model's barriers differ from a real gate's, a defect inside the oxide can take another charge there, and its energy differs by about its charge times that. In r²SCAN, doubling the cell's area (at one k-point) lowered the formation energies of charged defects inside the oxide by 0.07 to 0.21 eV in HfO₂ (four cases, averaging 3.5% of their mean size) and by 0.4 to 0.5 eV in SiO₂ (three, 23%). It moved two in amorphous Al₂O₃ by −0.1 and +0.7 eV, the second of which had rebuilt the small cell's glass, and two at an interface by up to 0.06 eV. A harder search, from other random starts, agreed within 0.02 eV in 22 of 23 sampled cases, and lowered one O vacancy in a glass by 1.4 eV (23%). Both used only PET-MAD. Further starts from another learned potential lowered 5 of 50 cases by over 0.1 eV, by a median of 0.4 eV (19%) and up to 4.8, and the method says whether this case had those. No search annealed, so a lower form can still be missed, above all in a glass.", "notes": ["With a free spin HSE06 makes a false magnet of this electrode (0.34 μB on its average atom), so its values here have no spin.", "With a free spin LAK makes a false magnet of this electrode (0.29 μB on its average atom), so its values here have no spin."], "conventions": "A formation energy exchanges atoms with O₂ molecules. Edges and peaks count from the Fermi level, and the near atoms' places from the defect, with z rising through the oxide from interface 1 to 2. The barrier runs from the Fermi level to the oxide's conduction edge. The bands' shift fades towards a far electrode because the two are shorted. The barrier's shift follows that of the bands back to the nearer interface, and a positive one raises the electrode's effective work function. A peak is one in the density of Kohn–Sham states on the oxide's atoms near the defect, between −5 and +2.8 eV, and isn't a charge transition level. An orbital of both spins that lay wholly on those atoms would count as two states. The energy of moving this site's O atom elsewhere is the vacancy's formation energy plus that of the O in its new place, in a separate cell with r²SCAN's structure, so the two don't interact. A negative scavenging energy means that the electrode's interior would take it. An O that is added at the interface often takes another's site and pushes that one along it or into the oxide, so its energy depends on this model's structure.", "the_site_in_the_clean_stack_in_r²SCAN": [{"atom": "O85", "bonds_angstrom": ["Hf 2.05", "Pt 2.14", "Hf 2.18"], "bader_charge": -1.18}], "formation_energy_eV": {"HSE06": 2.28, "LAK": 2.34, "r²SCAN": 2.54, "PBEsol": 2.59}, "scavenging_energies_eV": {"between the electrode's inner atoms": {"HSE06": 3.45, "LAK": 3.6, "r²SCAN": 3.63, "PBEsol": 3.68}}, "moving_its_O_to_the_nearer_interface_eV": {"HSE06": 0.08, "LAK": 0.05, "r²SCAN": 0.02, "PBEsol": 0.07}, "electron_barrier_of_the_clean_interface_eV": {"HSE06": 2.74, "LAK": 2.38, "r²SCAN": 2.26, "PBEsol": 1.93}, "shift_of_that_barrier_eV": {"HSE06": -0.25, "LAK": -0.24, "r²SCAN": -0.23, "PBEsol": -0.21}, "agreement_of_the_functionals": {"formation_energy": "the same sign in all, with a spread of 0.31 eV, or 13% of its mean size", "shift_of_the_barrier": "the same sign in all, with a spread of 0.04 eV, or 17% of its mean size"}, "relaxed_structure": {"r²SCAN": {"bonds_angstrom": {"Hf93": {"O109": 1.99, "O81": 2.05, "O97": 2.12, "O105": 2.16, "O101": 2.26, "Pt73": 2.96, "Pt76": 3.03}, "Pt73": {"Pt77": 2.66, "Pt70": 2.69, "Pt74": 2.7, "Pt76": 2.73, "Pt72": 2.81, "Pt69": 2.84, "Hf93": 2.96, "Pt59": 3.12}, "Hf92": {"O100": 2.04, "O88": 2.06, "O108": 2.11, "O103": 2.19, "O82": 2.32, "Pt70": 2.65, "Pt67": 3.31}}, "distances_across_the_vacancy_angstrom": {"Hf93–Pt73": {"now": 2.96, "clean": 3.18}, "Pt73–Hf92": {"now": 3.88, "clean": 3.67}, "Hf93–Hf92": {"now": 4.57, "clean": 3.97}}, "new_bonds_between_host_atoms_angstrom": {"Pt67–Hf92": 3.31}, "largest_move_of_a_host_atom_angstrom": {"within 5 Å": 0.38, "beyond": 0.1}, "near_atoms_angstrom": {"Pt73": [0.36, -0.6, -1.73], "Hf93": [0.44, -2.07, 0.84], "O109": [0.19, -0.74, 2.3], "O100": [-2.01, 0.41, 1.43], "Hf92": [-1.41, 2.09, 0.44], "O81": [-1.21, -2.57, -0.28], "O103": [0.19, 2.12, 1.93], "Pt70": [-0.98, 1.7, -2.15], "Pt74": [1.76, 1.71, -1.75], "O107": [2.51, 1.07, 2.03], "Hf94": [2.01, 2.64, 0.78], "Pt69": [-2.4, -0.57, -2.37], "O97": [2.45, -1.88, 1.5], "Hf114": [-1.82, -0.94, 3.04], "Hf119": [1.02, 0.75, 3.44], "Pt77": [3.01, -0.61, -2.04], "O101": [-1.32, -2.77, 2.07], "O82": [0.2, 3.71, 0.02], "O88": [-3.38, 1.84, -0.12], "Pt72": [-1.13, -2.92, -2.26], "Pt76": [1.52, -3.07, -1.81], "O105": [0.99, -3.87, 1.88], "O108": [-2.13, 3.47, 1.86], "Pt59": [1.65, 0.21, -4.46], "Pt67": [-2.35, 4.17, -1.96]}}}, "electrons": {"HSE06": {"oxide_edges_nearest_the_defect_in_the_clean_stack_eV": {"valence": -2.94, "conduction": 2.74}, "those_edges_as_the_layer_of_defects_shifts_them_eV": {"valence": -3.11, "conduction": 2.57}, "peaks_that_it_adds_in_that_gap": "none found", "bader_electrons_gained_by_the_electrode": 0.91, "bader_charges": {"Hf93": 2.61, "Pt73": -0.29, "Hf92": 2.6}, "their_changes_from_the_clean_stack": {"Hf93": -0.08, "Pt73": -0.45, "Hf92": -0.07}, "shift_of_the_oxide's_bands_eV_by_distance_from_that_interface": {"5 Å": -0.18, "8 Å": -0.16, "11 Å": -0.13, "14 Å": -0.09, "17 Å": -0.05}}, "LAK": {"oxide_edges_nearest_the_defect_in_the_clean_stack_eV": {"valence": -2.42, "conduction": 2.38}, "those_edges_as_the_layer_of_defects_shifts_them_eV": {"valence": -2.58, "conduction": 2.22}, "peaks_that_it_adds_in_that_gap": "none found", "bader_electrons_gained_by_the_electrode": 0.93, "bader_charges": {"Hf93": 2.61, "Pt73": -0.28, "Hf92": 2.6}, "their_changes_from_the_clean_stack": {"Hf93": -0.07, "Pt73": -0.43, "Hf92": -0.06}, "shift_of_the_oxide's_bands_eV_by_distance_from_that_interface": {"5 Å": -0.17, "8 Å": -0.15, "11 Å": -0.12, "14 Å": -0.08, "17 Å": -0.05}}, "r²SCAN": {"oxide_edges_nearest_the_defect_in_the_clean_stack_eV": {"valence": -2.33, "conduction": 2.26}, "those_edges_as_the_layer_of_defects_shifts_them_eV": {"valence": -2.48, "conduction": 2.1}, "peaks_that_it_adds_in_that_gap": "none found", "bader_electrons_gained_by_the_electrode": 0.9, "bader_charges": {"Hf93": 2.56, "Pt73": -0.29, "Hf92": 2.55}, "their_changes_from_the_clean_stack": {"Hf93": -0.07, "Pt73": -0.44, "Hf92": -0.06}, "spin_on_the_near_atoms_muB": 0.0, "shift_of_the_oxide's_bands_eV_by_distance_from_that_interface": {"5 Å": -0.16, "8 Å": -0.15, "11 Å": -0.12, "14 Å": -0.08, "17 Å": -0.05}}, "PBEsol": {"oxide_edges_nearest_the_defect_in_the_clean_stack_eV": {"valence": -2.05, "conduction": 1.92}, "those_edges_as_the_layer_of_defects_shifts_them_eV": {"valence": -2.19, "conduction": 1.78}, "peaks_that_it_adds_in_that_gap": "none found", "bader_electrons_gained_by_the_electrode": 0.83, "bader_charges": {"Hf93": 2.44, "Pt73": -0.28, "Hf92": 2.43}, "their_changes_from_the_clean_stack": {"Hf93": -0.08, "Pt73": -0.41, "Hf92": -0.07}, "spin_on_the_near_atoms_muB": 0.0, "shift_of_the_oxide's_bands_eV_by_distance_from_that_interface": {"5 Å": -0.15, "8 Å": -0.13, "11 Å": -0.11, "14 Å": -0.07, "17 Å": -0.04}}}, "run_times": ["search of the defect's forms with the learned potential PET-MAD, 3 runs (247 to 249 atoms): 176 to 325 s each on 16 vCPUs (AMD EPYC).", "relaxation with r²SCAN, 14 runs (247 to 249 atoms): 144 to 555 s each on 16 vCPUs (AMD EPYC, Intel Xeon).", "single point with r²SCAN, 8 runs (247 to 249 atoms): 288 to 979 s each on 32 vCPUs (AMD EPYC).", "relaxations with a learned potential, and not DFT, 3 runs (247 to 249 atoms): 12 s each on one shared H100.", "single point with HSE06, 5 runs (247 to 249 atoms): 96 to 614 s each on one H200.", "single point with LAK (248 atoms): 2,996 s on 32 vCPUs (AMD EPYC).", "single point with LAK, 4 runs (247 to 249 atoms): 588 to 831 s each on 16 vCPUs (AMD EPYC).", "single point with PBEsol, 4 runs (247 to 249 atoms): 451 to 651 s each on 32 vCPUs (AMD EPYC).", "survey of an interstitial's places with the learned potential PET-MAD, 2 runs (249 atoms): 118 to 152 s each on 16 vCPUs (AMD EPYC)."]}